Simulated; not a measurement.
{"formula": "LiBO2", "space_group": "I-42d", "property": "point defect", "of": {"defect": "Si on B's site"}, "method": {"name": "HSE06 supercell at one k-point, with the atoms held where r²SCAN left them after a search in PBEsol, and corrected for its size", "program": "VASP 6.6.1, with our DFT code for the band gap and the permittivities, and pydefect 0.10.1 for the correction"}, "notes": ["Charges from +1 to −3 were calculated, in a supercell of 128 atoms whose images lie 10.6 Å apart. There, at one mean-value k-point, away from Γ, VASP relaxed 17 defect structures with PBEsol, and then, with r²SCAN, the best at each charge that the defect held. A relaxation stops, often at its first step in the second functional, once it is predicted to gain under 4 meV more in the first or 8 meV in the second, and that gain is counted. One that runs out of steps may have up to 50 meV left. The size correction (after Kumagai and Oba) uses a static permittivity of 6.5 to 9.9 by axis.", "Only the nearest neighbours are listed, so longer bonds may be left out.", "The remaining notes are on the crystal's structure and ground state.", "The measured crystal that matches it was made under high pressure, and may be only metastable at normal pressure.", "The gap in r²SCAN is typically 20 to 30% too narrow, by our tests."], "caution": "Some of these results are doubtful; see the notes after them.", "structure": {"cell": {"a": 4.177, "c": 6.535}, "sites": [["Li", "4a", 0, 0, 0], ["B", "4b", 0, 0, 0.5], ["O", "8d", 0.3412, 0.25, 0.125]], "relaxed_in": "r²SCAN", "starting_structure": "a measured one from the Crystallography Open Database"}, "values": {"host_band_gap_eV": 9.21, "stable_charges": [1, -1, -2, -3], "further_charges_may_be_stable": true, "transition_levels": [{"charges": "+1/-1", "above_valence_band_eV": 7.24, "below_conduction_band_eV": 1.97}, {"charges": "-1/-2", "above_valence_band_eV": 8.93, "below_conduction_band_eV": 0.29}, {"charges": "-2/-3", "above_valence_band_eV": 9.17, "below_conduction_band_eV": 0.04}]}, "ground_state": {"method": "r²SCAN", "program": "our DFT code", "energy_above_hull_meV_per_atom": 0, "magnetic_order": "none"}, "notes_on_the_results": {"notes": ["VASP then ran HSE06 on five of the defect's structures and on the perfect cell, with the atoms held. Those are the states that were stable in r²SCAN or might become so, and the hybrid hasn't tested any other charge. The valence-band top is the perfect cell's highest level, moved by r²SCAN's step from its k-point to the true top, and the gap of 9.2 eV is HSE06's by our DFT code.", "As the Fermi level rises through the gap, the defect's charge goes from +1 to −1, then −2, then −3. (+1/−1) lies 7.24 eV above the valence-band top and 1.97 eV below the conduction-band bottom. It takes more than one electron at once, but there the charge 0 lies 0.06 eV higher, so near that a negative U isn't shown. (−1/−2) lies 8.93 eV above the valence-band top and 0.29 eV below the conduction-band bottom. (−2/−3) lies 9.17 eV above the valence-band top and 0.04 eV below the conduction-band bottom.", "Counting from the valence-band top, the study from r²SCAN's energies, in the same gap, has (+1/0) at 7.30 eV; (0/−1) at 7.33 eV; (−1/−2) at 8.94 eV.", "At a charge of +1, it has 4 O at 1.61 Å, where B had 4 O at 1.48 Å. At a charge of −1, it has 4 O at 1.71 to 1.91 Å, where B had 4 O at 1.48 Å, and lies 0.5 Å off the site, and one O atom has moved 0.7 Å off its site. At a charge of −2, with one unpaired electron and 40% of the atoms' spin on one Si, it has 3 O at 1.71 to 1.88 Å, where B had 4 O at 1.48 Å (of which 1 O is now 2.55 Å away), and lies 0.9 Å off the site. At a charge of −3, it has 2 O at 1.72 to 1.93 Å, where B had 4 O at 1.48 Å (of which 2 O are now 2.23 to 2.61 Å away), and lies 1.0 Å off the site, and 2 O atoms have moved 0.7 to 0.8 Å away from the defect's site.", "That near the conduction-band bottom, and at so high a charge, (−1/−2) and (−2/−3) may not lie in the gap at all, given the error of the correction for the cell's size.", "HSE06 often makes so wide a gap too narrow, by a few tenths of an eV or, in the widest, by over 2 eV, so levels may lie further from one edge or both than is given, and one just inside the true gap may be missed."], "on_the_method": {"known_error": "Twenty donors' levels were 0.13 eV from measured ones on average, but the eight deeper than 0.1 eV were 0.3 off and the worst 1.2."}}, "run_times": {"this_property": ["Our DFT code, r²SCAN single point (8 atoms, 144 k-points): 5 s on 4 vCPUs (AMD EPYC).", "Our DFT code, HSE06 single point with band energies (8 atoms, 5×5×5 k-mesh, bands at 3 k-points): 12 s on 16 vCPUs (AMD EPYC).", "Our DFT code, r²SCAN single point with band energies (8 atoms, 7×7×7 k-mesh, bands at 4 k-points): 5 s on 4 vCPUs (AMD EPYC).", "Our DFT code, r²SCAN DFPT Γ-point phonons, permittivity and Born charges with their ground state (8 atoms, 144 k-points, further k-points of its own for the field's response): 16 s on 4 vCPUs (AMD EPYC).", "pydefect, finite-size charge corrections, 22 runs: 2 to 3 s each on 4 vCPUs (AMD EPYC), summing to 52 s.", "Its runs, timed or not, include those on the perfect crystal, and the semilocal search for the defect's structures."]}}